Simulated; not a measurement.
{"formula": "MnGaSe3", "space_group": "C2/m", "property": "altermagnetism and spin splitting", "method": {"name": "r²SCAN+rVV10", "program": "dft", "known_error": "Its classing of a given order agreed with a second analysis for all 137 antiferromagnets in our tests, so it is as sure as the calculated order and structure."}, "notes": ["In the calculated order, spins are opposed in all of the Mn–Mn pairs at 3.54 Å and in none at 3.67 Å. The real crystal's pattern can be another.", "The remaining notes are on the crystal's structure and ground state.", "r²SCAN+rVV10 can choose the wrong magnetic order, or give one to a crystal that really has none."], "caution": "The crystal's structure or ground state is in some doubt; see the notes after the results.", "values": {"is_altermagnet": false, "largest_spin_moment_within_a_sphere_μB": 3.82}, "structure": {"cell": {"a": 13.051, "b": 3.671, "c": 10.048, "beta": 95.28}, "sites": [["Mn", "4i", 0.1491, 0, 0.4129], ["Ga", "4i", 0.4334, 0, 0.1969], ["Se", "4i", 0.1391, 0, 0.9196], ["Se", "4i", 0.3533, 0, 0.4199], ["Se", "4i", 0.382, 0, 0.7547]], "relaxed_in": "r²SCAN+rVV10", "starting_structure": "a calculated one from the Alexandria database"}, "ground_state": {"method": "r²SCAN+rVV10", "program": "dft", "energy_above_hull_meV_per_atom": 90, "magnetic_order": "antiferromagnetic"}, "notes_on_the_results": {"notes": ["It isn't an altermagnet, since a translation takes one spin's atoms to the other's, which makes the two spins' bands the same at every k-point. None of the orders that were searched is one.", "The remaining notes are on the crystal's structure and ground state.", "Another structure of this formula, one built by analogy with a form of GaCrSe₃, in space group Pnma, lies 56 meV per atom below the crystal.", "Calculated moments can open a gap as narrow as this crystal's in one that is really a metal, as r²SCAN's do in TaSe₂, though a real gap may also be wider."]}}